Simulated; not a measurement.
{"formula": "Ba5Sr4Ca3", "space_group": "P-1", "property": "magnetic moments under pressure", "method": {"name": "r²SCAN, from cells of slightly less and more volume with the shape and atoms relaxed, at 0 K", "program": "dft", "known_error": "In our tests of r²SCAN on three strongly magnetic metals, the net moment's fall with pressure was within 12% of the measured one in two of them, but three times too small in YFe₂, and in 29 crystals whose d ln m/d ln V was 1 or more, another meta-GGA found no magnetic order in half, and typically differed by a factor of two in the rest."}, "caution": "Some of these results are doubtful; see the notes after them.", "values": {"log_moment_slope_with_log_volume": 0.26, "hydrostatic_bulk_modulus_GPa": 10.8}, "structure": {"cell": {"a": 8.088, "b": 8.44, "c": 10.739, "alpha": 103.56, "beta": 97.22, "gamma": 100.83}, "sites": [["Ba", "1a", 0, 0, 0], ["Ba", "2i", 0.3094, 0.5064, 0.3416], ["Ba", "2i", 0.4868, 0.7476, 0.9974], ["Sr", "2i", 0.1582, 0.278, 0.671], ["Sr", "2i", 0.3279, 1.0118, 0.3458], ["Ca", "1c", 0, 0.5, 0], ["Ca", "2i", 0.1734, 0.7871, 0.6684]], "relaxed_in": "r²SCAN", "starting_structure": "a calculated one from the Alexandria database"}, "ground_state": {"method": "r²SCAN", "program": "dft", "energy_above_hull_meV_per_atom": 20, "magnetic_order": "ferromagnetic", "kind_of_order_is_decided_in_this_method": false}, "notes_on_the_results": {"notes": ["Those differ slightly, which adds to the error of any difference between the runs, and can by itself fail a check.", "With 2% less and more volume (steps of 0.02 in ln V), and the shape and atoms relaxed, in the same magnetic order, the pressure changes by +0.22 and −0.21 GPa, which is a bulk modulus of 10.8 GPa. Each 1% of volume changes a by 0.43%, b by 0.35% and c by 0.21%, and the angles too.", "The integral of the spin density's size, which is 0.54 μB per atom, changes by −0.63% when squeezed and by +0.42% when stretched, so d ln m/d ln V is 0.26. The net moment changes by −0.002 and −0.003 μB per formula unit.", "The remaining notes are on the crystal's structure and ground state.", "Another structure of this formula, one from Alexandria in space group P-1 too, with much the same sites, lies 14 meV per atom below the crystal.", "The magnetic order is undecided, since a rougher run with opposed spins, which are slight within the atomic spheres, ended near or below parallel spins and wasn't followed up. DFT often gives a metal weak moments that the real one lacks, so this one's may not be real."]}, "run_times": {"this_property": ["r²SCAN relaxation in a fixed cell, 8 runs (12 atoms, 144 k-points, spin-polarised): from 7.5 min (2 steps) to 16 min (4 steps) on 16 vCPUs (Intel Xeon), summing to 97 min.", "r²SCAN relaxation in a fixed cell, with its SCF unconverged, 3 runs (12 atoms, 144 k-points, spin-polarised): 11 to 15 min each on 16 vCPUs (Intel Xeon), summing to 38 min.", "r²SCAN relaxation in a fixed cell, 3 runs (12 atoms, 144 k-points, spin-polarised): from 26 min (2 steps) to 38 min (4 steps) on 32 vCPUs (Intel Xeon), summing to 1.7 h.", "Together these used 90 vCPU-hours."]}}